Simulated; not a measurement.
{"formula": "Sr4Cu3Mn2O4S4", "space_group": "Ibam", "property": "a calculation that gave no result", "of": {"calculation": "the vibrations' shifts with pressure"}, "method": {"name": "the vibrations' shifts with pressure, for the crystal as relaxed in r²SCAN", "program": "dft"}, "notes": ["The remaining notes are on the crystal's structure and ground state.", "r²SCAN can give a metal moments that are too large, or that the real one lacks, and can choose the wrong order."], "caution": "The crystal's structure or ground state is in some doubt; see the notes after the results.", "structure": {"cell": {"a": 5.643, "b": 11.289, "c": 17.221}, "sites": [["Sr", "16k", 0.2435, 0.3763, 0.0999], ["Cu", "4a", 0, 0, 0.25], ["Cu", "8g", 0, 0.2553, 0.25], ["Mn", "8j", 0.2453, 0.1259, 0], ["O", "4c", 0, 0, 0], ["O", "4d", 0.5, 0, 0], ["O", "8j", 0.007, 0.7503, 0], ["S", "16k", 0.2419, 0.1271, 0.1718]], "relaxed_in": "r²SCAN", "starting_structure": "a calculated one from the Materials Project"}, "ground_state": {"method": "r²SCAN", "program": "dft", "energy_above_hull_meV_per_atom": 21, "magnetic_order": "antiferromagnetic", "kind_of_order_is_decided_in_this_method": false}, "notes_on_the_results": {"notes": ["It was stopped before it finished.", "The remaining notes are on the crystal's structure and ground state.", "The magnetic order is undecided, since the lowest states are too close to rank with confidence."]}, "run_times": {"this_calculation": ["r²SCAN relaxation in a fixed cell, 6 runs (68 atoms, 84 k-points, spin-polarised): from 3.4 min (1 step) to 13 min (4 steps) on 16 vCPUs, summing to 50 min.", "r²SCAN finite-difference Γ-point phonons with their ground state, unfinished (68 atoms, 84 k-points, spin-polarised): 13 h on 32 vCPUs (Intel Xeon).", "Together these used 413 vCPU-hours."]}}